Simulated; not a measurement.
{"formula": "C3H8ClNO2", "space_group": "P2_1/c", "property": "refractive index and optical absorption", "method": {"name": "r²SCAN+rVV10 by independent particles, moved to HSE06's gap, without excitons, local fields, phonons or spin–orbit coupling", "program": "dft", "known_error": "In our tests on three crystals of molecules or rare-gas atoms the refractive index was 6 to 9% too high, partly because their relaxed cells are denser than the measured ones."}, "notes": ["The onsets rest on HSE06's gap, which is too narrow in such crystals, and leave out excitons, which lower a real edge and so take back much of that error, or reverse it. In our two tests, that gap lay 0.3 and 0.4 eV above the measured edge of absorption.", "Coordinates of k are in the reciprocal axes of the conventional cell.", "The remaining notes are on the crystal's structure and ground state.", "In a crystal of molecules, the gap in r²SCAN+rVV10 was typically 35 to 45% narrower than by G₀W₀ in our tests."], "values": {"refractive_index_at_long_wavelengths": 1.6, "electronic_permittivity": 2.55, "refractive_index_at_589_nm": 1.61, "refractive_index_at_589_nm_by_polarisation": {"along b": 1.57, "at 31° from a": 1.63, "at 42° from c": 1.64}, "birefringence_at_long_wavelengths": 0.059, "birefringence_at_589_nm": 0.062, "abbe_number": 56, "onset_of_direct_absorption_at_1_per_μm_eV": 6.13, "onset_above_band_gap_eV": 0.19, "onset_of_direct_absorption_at_10_per_μm_eV": 6.32, "direct_absorption_at_589_nm_per_μm": 0, "efficiency_of_an_ideal_solar_cell_0.5_μm_thick_by_direct_absorption_percent": 0.0}, "structure": {"cell": {"a": 8.263, "b": 12.43, "c": 5.464, "beta": 100.91}, "sites": [["C", "4e", 0.0888, 0.1297, 0.3101], ["C", "4e", 0.1832, 0.6151, 0.1166], ["C", "4e", 0.2011, 0.0971, 0.1368], ["H", "4e", 0.1272, 0.6096, 0.9201], ["H", "4e", 0.1481, 0.1197, 0.9458], ["H", "4e", 0.2327, 0.6957, 0.159], ["H", "4e", 0.219, 0.0101, 0.1431], ["H", "4e", 0.2792, 0.5548, 0.1675], ["H", "4e", 0.3565, 0.2307, 0.2051], ["H", "4e", 0.4207, 0.1265, 0.3913], ["H", "4e", 0.438, 0.126, 0.0851], ["O", "4e", 0.0617, 0.5917, 0.2691], ["O", "4e", 0.1319, 0.1812, 0.5], ["N", "4e", 0.3635, 0.148, 0.2111], ["Cl", "4e", 0.4614, 0.6164, 0.7353]], "relaxed_in": "r²SCAN+rVV10", "starting_structure": "a measured one from the Crystallography Open Database"}, "ground_state": {"method": "r²SCAN+rVV10", "program": "dft", "energy_above_hull_meV_per_atom": 162, "magnetic_order": "none"}, "notes_on_the_results": {"notes": ["Every transition is moved up by 1.06 eV, which makes the least direct gap 6.08 eV, as in HSE06. The band gap in HSE06 is 5.95 eV, and without phonons nothing is absorbed between the two.", "The transition across r²SCAN+rVV10's least direct gap, at a point near k = (0.19, 0, 0.19), is forbidden or nearly so: its Kane energy 2|p|²/m is under 0.01 eV. The first transition at that point whose mean Kane energy is 1 eV or more lies 1.69 eV higher.", "Some polarisation reaches 1 per μm at 6.12 eV, and at 6.29 eV all of them do, a spread of 0.17 eV. The first polarisation lies along b and the last along c, 90° apart.", "Up to 13 eV, the mean ε₂, smoothed by 0.1 eV, has 5 peaks, of which the lowest in energy and the most prominent are 0.58 at 6.4 eV, 2.3 at 7.9 eV, 3.1 at 9.6 eV and 2.6 at 10.7 eV.", "The remaining notes are on the crystal's structure and ground state.", "Its volume ends 5% smaller than in the measured structure from which it began. The calculation leaves out thermal and zero-point expansion.", "Another structure of this formula, a measured one (COD 5000112) in space group P2_12_12_1, made of separate Cl and C₃H₈O₂N groups whose atoms are bonded differently, lies 42 meV per atom below the crystal."]}, "run_times": {"this_property": ["HSE06 single point with band energies (60 atoms, 12 k-points, bands at 10 k-points): 37 s on 16 vCPUs (AMD EPYC).", "r²SCAN+rVV10 single point with independent-particle optics (60 atoms, 36 k-points, 18-point k-mesh for the optics, 226 bands, k·p interpolation between the k-points): 47 s on 16 vCPUs (AMD EPYC).", "r²SCAN+rVV10 single point with independent-particle optics (60 atoms, 36 k-points, 1 k-point for the optics, 95 empty bands): 22 s on 16 vCPUs (AMD EPYC).", "Together these used 28 vCPU-minutes."]}}